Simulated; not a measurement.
{"formula": "SrNi5Ge3", "space_group": "Cmcm", "property": "optical response and colour of a metal", "method": {"name": "r²SCAN", "program": "dft", "known_error": "In our tests on 21 metals, its reflectance near 633 nm missed the measured one by 4 percentage points in the median, but by 19 to 28 in copper, TiN and AuAl₂, and in an earlier test by 38 in VN."}, "notes": ["The spectrum is that of independent particles, without local fields or spin–orbit coupling. The free electrons' damping isn't calculated, but taken as 0.1 eV. The transitions between bands are smeared by 0.1 eV, and their lifetimes, which would smooth peaks and dips, are left out.", "A reflectance is a flat surface's at normal incidence, and the colour is that of its mirror reflection in daylight. They and ε are means over polarisations. The film is free-standing and has that mean ε, and the sunlight is AM1.5G. The sphere is far smaller than the wavelength, and a value for a range is a mean over photon energy.", "The lowest plasmon is taken as the first energy at which ε₁ rises through zero with an ε₂ under 2, or under 5 if that zero is sharp. The strongest peak of energy loss can lie far higher. Over 8 eV ε₁ often grazes zero, so the plasmon can be many eV wide, and another zero could have counted. Its energy hasn't been tested against measurement."], "values": {"unscreened_plasma_energy_of_free_electrons_eV": 2.88, "least_unscreened_plasma_energy_over_polarisations_eV": 2.58, "polarisation_of_plasmon_and_onset": "along a", "lowest_plasmon_eV": 15.94, "interband_onset_eV": null, "reflectance_percent": {"450 nm": 51, "550 nm": 54, "633 nm": 60, "650 nm": 61}, "permittivity_at_633_nm": {"ε1": -6.5, "ε2": 17}, "interband_ε2": {"0.5 eV": 71, "0.75 eV": 47, "1 eV": 42, "1.25 eV": 32, "1.5 eV": 25, "2 eV": 16, "3 eV": 8.1, "5 eV": 6.3}, "plasmonic_quality_−ε1/ε2_at_633_nm": 0.38, "colour_CIELAB": {"L*": 79, "a*": 2, "b*": 4, "C*": 5}, "sunlight_absorbed_by_an_opaque_piece_percent": 40, "daylight_through_a_10_nm_film_percent": 30, "width_of_hyperbolic_range_eV": 0.0, "absorption_of_a_small_sphere_in_water_um2_per_um3": {"400 to 700 nm": 23, "700 to 1350 nm": 5.0}, "mean_interband_ε2_from_800_to_2500_nm": 41}, "structure": {"cell": {"a": 3.762, "b": 12.085, "c": 11.847}, "sites": [["Sr", "4c", 0, 0.1674, 0.25], ["Ni", "4a", 0, 0, 0], ["Ni", "8f", 0, 0.1921, 0.5641], ["Ni", "8f", 0, 0.4485, 0.1431], ["Ge", "4c", 0, 0.8947, 0.25], ["Ge", "8f", 0, 0.38, 0.5406]], "relaxed_in": "r²SCAN", "starting_structure": "a calculated one from the Alexandria database"}, "ground_state": {"method": "r²SCAN", "program": "dft", "energy_above_hull_meV_per_atom": 0, "magnetic_order": "none"}, "notes_on_the_results": {"notes": ["The free electrons' plasma energy is 2.88 eV (3.3 along a, 2.6 along b and 2.7 along c). The plasmon is given for light polarised along a, where the crystal conducts best. That polarisation's ε₁ first rises through zero at 3.97 eV, but with an ε₂ of 6.9 that is too damped to count as a plasmon. The lowest zero that is sharp, or has little loss, is the plasmon at 15.94 eV.", "For light polarised along a, the ε₂ of the transitions between bands is already over 1 at 0.3 eV, the lowest energy that is looked at, so no onset is given. A clear window, in which it stays under 1 just above the plasmon, is looked for only where the plasmon lies under 5 eV.", "At 633 nm, depending on the polarisation, it reflects 64% along a, 59% along b and 57% along c, a contrast of 8 points by the unrounded values.", "The absorption of a small sphere of it in water has no strong, clear peak between 0.5 and 5 eV, but rises to 58 μm² per μm³ by 5 eV. The sphere's plasmon needs ε₁ near −3.5 and a small ε₂.", "From 4.02 eV to 4.59 eV, ε₁ is negative for one polarisation and positive for another, and that is the widest of several such stretches. But to count as hyperbolic it has to be larger in size than ε₂ in both, and no such range is 0.05 eV wide. Within that stretch it comes nearest at 4.20 eV, where ε is −0.71 + 6.8i along a, 1.7 + 5.9i along b and 0.91 + 7.0i along c."]}, "run_times": {"this_property": ["r²SCAN single point with independent-particle optics (18 atoms, 240 k-points, 120-point k-mesh for the optics, 286 bands, k·p interpolation between the k-points): 1.8 min on 16 vCPUs (AMD EPYC)."]}}